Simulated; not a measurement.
{"formula": "Gd3GaO6", "space_group": "Cmc2_1", "property": "lattice thermal conductivity", "of": {"temperature_K": 600}, "method": {"name": "the phonons' Boltzmann equation with three-phonon, four-phonon and isotope scattering but none by spins, and wave-like tunnelling between branches, on forces from r²SCAN", "program": "The DFT code, phono3py 4.13 and FourPhonon 1.3, with our own scripts for the force constants"}, "notes": ["The conductivity is a mean over directions, for the perfect lattice as it is at 0 K, whether or not that survives to this temperature.", "The force constants were fitted to the forces in 70 randomly displaced supercells, with Born charges found by perturbation theory with PBEsol, on the crystal as relaxed in that.", "The forces are those of its antiferromagnetic order at 0 K. Heat that the spins carry is left out, and so is their scattering of phonons. In our test at 300 K, MnF₂, MnO and MnTe, and NiO and Fe₂O₃ with a U, came out at 0.7 to 1.4 times their measured conductivities, but Cr₂O₃ at 3.4 times.", "The strongest bonds set the cubic forces' share, which says little of a loosely held atom.", "The carriers' medians are weighted by the heat that each mode carries, and that of the free path needn't be the product of the other two. These medians follow whichever modes still carry the heat, so more scattering can raise them.", "Branches are counted from the lowest at each wavevector.", "The phonons' mesh has 270 wavevectors, and a listed mode's share of the heat is that of all its equivalent wavevectors together. The modes nearest Γ also stand for the longer waves that the mesh misses, so their shares, and those of the lowest frequencies, depend on the mesh.", "Tunnelling between branches is in the conductivity, and is left out of the shares of the heat and of the medians. Tunnelling isn't calculated again for any figure in grains, with one isotope or without four-phonon scattering.", "The grains' walls are taken to scatter every phonon.", "The heat capacity and the diffusivity too are the vibrations' alone.", "Wavevectors q are in the reciprocal axes of the conventional cell.", "The remaining notes are on the crystal's structure and ground state.", "The gap in r²SCAN is typically 20 to 30% too narrow, by our tests.", "r²SCAN can choose the wrong magnetic order, or give one to a crystal that really has none."], "caution": "Some of these results are doubtful; see the notes after them.", "values": {"conductivity_W_per_m_K": 2.7, "conductivity_by_axis_W_per_m_K": {"a": 2.6, "b": 2.2, "c": 3.2}, "isotopically_pure_conductivity_W_per_m_K": 2.7, "conductivity_in_100_nm_grains_W_per_m_K": 2.1, "lattice_thermal_diffusivity_mm2_per_s": 0.94, "isochoric_heat_capacity_MJ_per_m3_K": 2.82, "heat_carriers": {"median_free_path_nm": 28, "median_speed_km_per_s": 2.6, "median_lifetime_ps": 8.7, "percent_of_heat_capacity_that_carries_half_the_heat": 0.42}, "frequency_below_which_heat_is_carried_cm-1": {"50%": 51, "90%": 145}, "percent_of_heat_by_frequency_cm-1": {"0 to 50": 49, "50 to 100": 34, "100 to 150": 8, "150 to 200": 3, "200 to 250": 1, "250 to 300": 1, "over 300": 5}, "percent_of_heat_by_branch": {"1": 19, "2": 32, "3": 25, "4": 5, "5": 2, "6": 1, "7 to 60": 17}, "modes_that_carry_the_most_heat": [{"branch": 3, "at": "q = (0, 0, 1/9)", "equivalent_wavevectors": 2, "frequency_cm-1": 41, "speed_km_per_s": 5.9, "lifetime_ps": 24, "percent_of_heat": 6.3}, {"branch": 3, "at": "q = (1/5, 0, 0)", "equivalent_wavevectors": 2, "frequency_cm-1": 41, "speed_km_per_s": 5.5, "lifetime_ps": 19, "percent_of_heat": 4.9}, {"branch": 2, "at": "q = (1/5, 0, 1/9)", "equivalent_wavevectors": 4, "frequency_cm-1": 32, "speed_km_per_s": 3.1, "lifetime_ps": 32, "percent_of_heat": 4.6}, {"branch": 2, "at": "q = (1/5, 1/3, 0)", "equivalent_wavevectors": 4, "frequency_cm-1": 38, "speed_km_per_s": 3.0, "lifetime_ps": 22, "percent_of_heat": 3.6}, {"branch": 3, "at": "q = (1/5, 0, 1/9)", "equivalent_wavevectors": 4, "frequency_cm-1": 54, "speed_km_per_s": 5.1, "lifetime_ps": 8.9, "percent_of_heat": 3.4}, {"branch": 2, "at": "q = (1/5, 1/3, 1/9)", "equivalent_wavevectors": 8, "frequency_cm-1": 42, "speed_km_per_s": 2.7, "lifetime_ps": 13, "percent_of_heat": 3.0}, {"branch": 3, "at": "q = (0, 1/3, 0)", "equivalent_wavevectors": 2, "frequency_cm-1": 54, "speed_km_per_s": 5.2, "lifetime_ps": 8.3, "percent_of_heat": 2.8}, {"branch": 3, "at": "q = (0, 1/3, 1/9)", "equivalent_wavevectors": 4, "frequency_cm-1": 63, "speed_km_per_s": 5.0, "lifetime_ps": 5.8, "percent_of_heat": 2.7}], "heat_capacity_weighted_anharmonic_linewidth_percent_of_frequency": 4.4, "cubic_forces_at_classical_thermal_displacements_percent_of_harmonic": 23, "four_phonon_percent_of_heat_carrying_phonons_scattering": 9, "tunnelling_percent_of_conductivity": 19}, "structure": {"cell": {"a": 8.984, "b": 11.264, "c": 5.477}, "sites": [["Gd", "4a", 0, 0.1032, 0], ["Gd", "8b", 0.193, 0.3944, 0.0452], ["Ga", "4a", 0, 0.3074, 0.5777], ["O", "4a", 0, 0.2846, 0.2456], ["O", "4a", 0, 0.4594, 0.7142], ["O", "8b", 0.1563, 0.2375, 0.7508], ["O", "8b", 0.16, 0.0152, 0.2741]], "relaxed_in": "r²SCAN", "starting_structure": "a measured one from the Crystallography Open Database"}, "ground_state": {"method": "r²SCAN", "program": "dft", "energy_above_hull_meV_per_atom": 0, "magnetic_order": "antiferromagnetic", "kind_of_order_is_decided_in_this_method": false}, "notes_on_the_results": {"notes": ["The conductivity would be 9% higher without four-phonon scattering, and unchanged in the relaxation-time approximation.", "Our own correction for the longest sound waves, which phono3py's mesh samples poorly, gives 15% of the conductivity.", "At 600 K its phonons are strongly damped. Heat then also shifts their frequencies, which is left out, and can change the value by a third or more.", "A separate calculation of its harmonic spectrum, by frozen waves, found no imaginary mode at its own wavevectors.", "The remaining notes are on the crystal's structure and ground state.", "The magnetic order is undecided, since the lowest states are too close to rank with confidence."], "on_the_method": {"known_error": "In our test of r²SCAN near 300 K on 7 crystals with such strongly damped phonons, it was typically a factor of 1.4 from the measured value, and mostly too low. None of those was a metal or a magnet, or held hydrogen."}}, "run_times": {"this_property": ["Drawing of randomly displaced supercells: 2 s on 4 vCPUs (AMD EPYC).", "r²SCAN single point, 74 runs (spin-polarised): from 31 s (60 atoms, 4 k-points) to 7.5 min (100 atoms, 4 k-points) on 16 vCPUs, summing to 2.8 h.", "PBEsol single point (20 atoms, 48 k-points, spin-polarised): 32 s on 4 vCPUs (AMD EPYC).", "PBEsol single point (20 atoms, 180 k-points, spin-polarised): 48 s on 16 vCPUs (AMD EPYC).", "PBEsol relaxation (20 atoms, 48 k-points, spin-polarised, 6 steps): 50 s on 16 vCPUs (AMD EPYC).", "PBEsol single point with band energies, 2 runs (20 atoms, 180 k-points, spin-polarised): 56 s (bands at 10 k-points) and 73 s (bands at 77 k-points) on 16 vCPUs (AMD EPYC).", "PBEsol DFPT permittivity and Born charges with their ground state (20 atoms, 48 k-points, 96-point k-mesh for the field's response in a reduced basis, spin-polarised): 2.6 min on 16 vCPUs (AMD EPYC).", "phono3py and FourPhonon, phonon Boltzmann transport with three-phonon scattering and randomly sampled four-phonon processes, after a fit of force constants to given forces (20 atoms, 270 three-phonon q-points): 5.7 min on 16 vCPUs (Intel Xeon).", "Together these used 48 vCPU-hours."]}}